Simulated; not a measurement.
{"formula": "LiBrF4", "space_group": "I-4", "property": "band gap", "method": {"name": "HSE06, without phonons or spin–orbit coupling, but for the values that name the coupling", "program": "dft"}, "notes": ["Coordinates of k are in the reciprocal axes of the conventional cell."], "caution": "The crystal's structure or ground state is in some doubt; see the notes after the results.", "structure": {"cell": {"a": 6.43, "c": 4.38}, "sites": [["Li", "2a", 0, 0, 0], ["Br", "2c", 0, 0.5, 0.25], ["F", "8g", 0.0919, 0.2174, 0.2493]], "relaxed_in": "r²SCAN", "starting_structure": "a calculated one from the Alexandria database"}, "values": {"band_gap_eV": 5.19, "gap_type": "indirect", "valence_top_at": "Γ", "conduction_bottom_at": "zone-boundary point k = (0.5, 0.5, 0)", "least_direct_gap_eV": 5.3, "least_direct_gap_at": "zone-boundary point k = (0.5, 0.5, 0)", "band_gap_with_spin_orbit_eV": 5.17}, "ground_state": {"method": "r²SCAN", "program": "dft", "energy_above_hull_meV_per_atom": 29, "band_gap_eV": 3.84, "magnetic_order": "none"}, "notes_on_the_results": {"notes": ["The gap with spin–orbit coupling is HSE06's, less the 0.02 eV that the coupling takes from the gap in r²SCAN on this structure.", "The remaining notes are on the crystal's structure and ground state.", "The crystal lies 29 meV per atom above another structure of this formula, one built by analogy with a form of LiAgF₄, in space group C2/c."], "on_the_method": {"known_error": "In our tests on ten ionic halides to which it gave 4 to 6 eV, HSE06 was 1.1 to 2.6 eV narrower than the measured band gap."}}, "run_times": {"this_property": ["HSE06 single point with band energies (6 atoms, 81 k-points, bands at 4 k-points): 12 s on 16 vCPUs (Intel Xeon).", "r²SCAN+SOC single point with band energies (6 atoms, 96 k-points, with a search for the band edges over many further k-points): 12 s on 16 vCPUs (Intel Xeon).", "Together these used 6.4 vCPU-minutes.", "Of these, the runs added for a study of the band edges with spin–orbit coupling (methods run: r²SCAN+SOC) used 3.2 vCPU-minutes.", "A calculation may also rest on runs that weren't added for it."]}}